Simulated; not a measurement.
{"formula": "NaYTe4O10", "space_group": "P4_2/nbc", "property": "Bader charges", "method": {"name": "r²SCAN, with Bader's analysis of the density", "program": "our DFT code", "known_error": "In our tests on over 100 crystals, our DFT code's and VASP's mean charges of an element differed by 0.01 e in the median, and by about 0.3 e at most, in perchlorates, where our DFT code's match a calculation with all the electrons."}, "notes": ["A Bader charge is not an oxidation state: in a salt it's usually smaller, and in an alloy it also counts how the atoms share the space.", "Our own script averages the atoms' charges, and gives any maximum of the density on a bond between two like atoms of a non-metal or metalloid to those atoms.", "The values leave out spin–orbit coupling.", "The remaining notes are on the crystal's structure and ground state.", "The gap in r²SCAN is typically 20 to 30% too narrow, by our tests."], "structure": {"origin_choice": 2, "cell": {"a": 8.987, "c": 13.429}, "sites": [["Na", "4c", 0.25, 0.25, 0.25], ["Y", "4a", 0.25, 0.25, 0], ["Te", "16k", 0.0343, 0.5574, 0.1208], ["O", "8j", 0.5473, 0.5473, 0.25], ["O", "16k", 0.0299, 0.1245, 0.9477], ["O", "16k", 0.0936, 0.1695, 0.3716]], "relaxed_in": "r²SCAN", "starting_structure": "a measured one from the Crystallography Open Database"}, "values": {"mean_charges_e": {"Na": 0.88, "Y": 2.29, "Te": 2.38, "O": -1.27}, "mean_basin_volumes_Å3": {"Na": 7.8, "Y": 11.8, "Te": 21.0, "O": 15.5}}, "ground_state": {"method": "r²SCAN", "program": "our DFT code", "energy_above_hull_meV_per_atom": 0, "magnetic_order": "none"}, "notes_on_the_results": {"notes": ["The basins leave out 5% of the cell, where the density is under 0.001 electrons per bohr³."]}, "run_times": {"this_property": ["Our DFT code, r²SCAN single point with Bader charges (64 atoms, 36 k-points): 44 s on 16 vCPUs (Intel Xeon)."]}}